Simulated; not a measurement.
{"formula": "LiBO2", "space_group": "I-42d", "property": "point defect", "of": {"defect": "Mg on Li's site"}, "method": {"name": "HSE06 supercell at one k-point, with the atoms held where r²SCAN left them after a search in PBEsol, and corrected for its size", "program": "VASP 6.6.1, with our DFT code for the band gap and the permittivities, and pydefect 0.10.1 for the correction"}, "notes": ["Charges from +1 to −1 were calculated, in a supercell of 128 atoms whose images lie 10.6 Å apart. There, at one mean-value k-point, away from Γ, VASP relaxed ten defect structures with PBEsol, and then, with r²SCAN, the best at each charge that the defect held. A relaxation stops, often at its first step in the second functional, once it is predicted to gain under 4 meV more in the first or 8 meV in the second, and that gain is counted. One that runs out of steps may have up to 50 meV left. The size correction (after Kumagai and Oba) uses a static permittivity of 6.5 to 9.9 by axis.", "Only the nearest neighbours are listed, so longer bonds may be left out.", "The remaining notes are on the crystal's structure and ground state.", "The measured crystal that matches it was made under high pressure, and may be only metastable at normal pressure.", "The gap in r²SCAN is typically 20 to 30% too narrow, by our tests."], "caution": "Some of these results are doubtful; see the notes after them.", "structure": {"cell": {"a": 4.177, "c": 6.535}, "sites": [["Li", "4a", 0, 0, 0], ["B", "4b", 0, 0, 0.5], ["O", "8d", 0.3412, 0.25, 0.125]], "relaxed_in": "r²SCAN", "starting_structure": "a measured one from the Crystallography Open Database"}, "values": {"host_band_gap_eV": 9.21, "stable_charges": [1, 0], "further_charges_may_be_stable": true, "transition_levels": [{"charges": "+1/0", "above_valence_band_eV": null, "below_conduction_band_eV": null}]}, "ground_state": {"method": "r²SCAN", "program": "our DFT code", "energy_above_hull_meV_per_atom": 0, "magnetic_order": "none"}, "notes_on_the_results": {"notes": ["VASP then ran HSE06 on two of the defect's structures and on the perfect cell, with the atoms held. Those are the states that were stable in r²SCAN or might become so, and the hybrid hasn't tested any other charge. The valence-band top is the perfect cell's highest level, moved by r²SCAN's step from its k-point to the true top, and the gap of 9.2 eV is HSE06's by our DFT code.", "As the Fermi level rises through the gap, the defect's charge goes from +1 to 0. (+1/0) isn't settled: at a charge of 0, the study in r²SCAN, with self-interaction taken out, traps its electron, and the hybrid binds it less than that study does, and by under 0.6 eV if at all, on a structure from that study. It isn't known whether the defect can turn negative.", "Counting from the valence-band top, the study from r²SCAN's energies, in the same gap, has (+1/0) at 8.44 eV. That study's energy at a charge of 0 isn't plain r²SCAN's, whose self-interaction tends to spread a carrier. The trapped electron's energy is taken from its orbital, as calculated in the same structure without that carrier. Not all of that study's levels are settled.", "At a charge of +1, it has 4 O at 1.96 Å, where Li had 4 O at 1.95 Å.", "With self-interaction taken out, the study in r²SCAN traps an electron 0.77 eV from the conduction-band bottom, at a charge of 0. Methods can differ by half an eV or more on such a carrier, even on one structure.", "These further numbers aren't settled. A state at a charge of 0 isn't counted, since a carrier is bound less than in r²SCAN with its self-interaction taken out. If it is counted, then by HSE06's own states, at +1 and 0, (+1/0) lies 0.19 eV below the conduction-band bottom.", "No starting structure put a second electron into the first one's distortion, so a state with two may lie lower than any here, which would deepen its level or add one.", "HSE06 often makes so wide a gap too narrow, by a few tenths of an eV or, in the widest, by over 2 eV, so levels may lie further from one edge or both than is given, and one just inside the true gap may be missed."], "on_the_method": {"known_error": "Twenty donors' levels were 0.13 eV from measured ones on average, but the eight deeper than 0.1 eV were 0.3 off and the worst 1.2."}}, "run_times": {"this_property": ["Our DFT code, r²SCAN single point (8 atoms, 144 k-points): 5 s on 4 vCPUs (AMD EPYC).", "Our DFT code, HSE06 single point with band energies (8 atoms, 5×5×5 k-mesh, bands at 3 k-points): 12 s on 16 vCPUs (AMD EPYC).", "Our DFT code, r²SCAN single point with band energies (8 atoms, 7×7×7 k-mesh, bands at 4 k-points): 5 s on 4 vCPUs (AMD EPYC).", "Our DFT code, r²SCAN DFPT Γ-point phonons, permittivity and Born charges with their ground state (8 atoms, 144 k-points, further k-points of its own for the field's response): 16 s on 4 vCPUs (AMD EPYC).", "pydefect, finite-size charge corrections, 13 runs: 2 to 3 s each on 4 vCPUs (AMD EPYC), summing to 36 s.", "Its runs, timed or not, include those on the perfect crystal, and the semilocal search for the defect's structures."]}}